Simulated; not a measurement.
{"formula": "HfZrGe", "space_group": "I4/mmm", "property": "orbital make-up of the electronic states", "method": {"name": "r²SCAN, with Löwdin's projections of the states", "program": "our DFT code", "known_error": "In our tests on 61 crystals, our DFT code and VASP agreed within 0.05 eV on a centre and 1 point on a share nine times in ten, but another choice of orbitals often changes a share by 10 to 60% of itself, and typically moves a centre by 0.1 eV, or by 0.3 for an early metal's d and 0.7 for a metal's p."}, "notes": ["Our DFT code projects the states on free atoms' orbitals, made orthogonal by Löwdin's method, and our own script averages over energy, so counts and shares are approximate.", "A shell's centre is the mean energy of the middle 80% of its filled states, over all its element's atoms, and its marks are the means around their 10% and 90% points. Its count includes its share of the bonds, so a formally empty shell has one too.", "Energies are from the Fermi level, and states are counted down to −17 eV. A shell may have gaps between its marks, so its centre is a mean and needn't be a level. Weight in a distant band can pull a mark far out, and the centre too.", "Densities of states are of both spins, and are converged to about 5%, except beside narrow peaks and in dips. Those at the Fermi level are averaged over about 0.1 eV, so beside a steep edge they take in its tail.", "The rest of the states lies in shells that aren't named, such as most elements' outer s, or in no orbital, as between the atoms. Most metals' empty p shells aren't projected on, so their neighbours' counts and shares take in part of that weight.", "These states are calculated without spin–orbit coupling, which would split Hf 5d."], "structure": {"cell": {"a": 3.931, "c": 15.317}, "sites": [["Hf", "4c", 0, 0.5, 0], ["Zr", "4e", 0, 0, 0.1793], ["Ge", "4e", 0, 0, 0.363]], "relaxed_in": "r²SCAN", "starting_structure": "a calculated one from the Alexandria database"}, "values": {"filled_shells": {"Hf 5d": {"electrons_per_atom": 3.2, "centre_eV": -1.84, "lower_mark_eV": -5.3, "upper_mark_eV": -0.3}, "Zr 4d": {"electrons_per_atom": 3.0, "centre_eV": -1.73, "lower_mark_eV": -5.3, "upper_mark_eV": -0.3}, "Ge 4s": {"electrons_per_atom": 1.3, "centre_eV": -8.93, "lower_mark_eV": -9.7, "upper_mark_eV": -6.7}, "Ge 4p": {"electrons_per_atom": 3.1, "centre_eV": -2.79, "lower_mark_eV": -4.5, "upper_mark_eV": -1.4}}, "states_at_the_fermi_level_per_eV_per_atom": 0.61, "mean_states_per_eV_per_atom_in_ranges_from_the_fermi_level": {"−1.5 to 0 eV": 0.73, "−0.3 to 0 eV": 0.63, "0 to 0.3 eV": 0.69, "0 to 1.5 eV": 0.49}, "shares_at_the_fermi_level_percent": {"Hf 5d": 43, "Zr 4d": 40, "Ge 4p": 9, "the rest": 8}, "states_at_the_fermi_level_per_eV_per_atom_of_its_element": {"Hf 5d": 0.78, "Zr 4d": 0.74, "Ge 4s": 0.009, "Ge 4p": 0.16}}, "ground_state": {"method": "r²SCAN", "program": "our DFT code", "energy_above_hull_meV_per_atom": 84, "magnetic_order": "none"}, "notes_on_the_results": {"notes": ["Within 1.5 eV of the Fermi level the density of states, per eV and atom and averaged over about 0.1 eV, is highest (1.23) at −0.75 eV. It stays above half of that from −0.93 to −0.12 eV. Within 1.5 eV of the Fermi level it is lowest (0.32) at −1.05 eV.", "The remaining notes are on the crystal's structure and ground state.", "The crystal lies 84 meV per atom above another structure of this formula, one from Alexandria in space group P-62m."]}, "run_times": {"this_property": ["Our DFT code, r²SCAN single point with density of states (6 atoms, 9×9×9 k-mesh, 17×17×17 k-mesh for the density of states): 30 s on 16 vCPUs (Intel Xeon)."]}}